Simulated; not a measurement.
{"formula": "Ti6FeGe2", "space_group": "P-62m", "property": "magnetic moments under pressure", "method": {"name": "r²SCAN, from cells of slightly less and more volume with the shape and atoms relaxed, at 0 K", "program": "dft", "known_error": "In our tests of r²SCAN on three strongly magnetic metals, the net moment's fall with pressure was within 12% of the measured one in two of them, but three times too small in YFe₂, and in 29 crystals whose d ln m/d ln V was 1 or more, another meta-GGA found no magnetic order in half, and typically differed by a factor of two in the rest."}, "notes": ["The remaining notes are on the crystal's structure and ground state.", "r²SCAN puts the magnetic metals Cr, Fe and Co too low in energy beside many of their compounds, so one that has been made can seem unstable, most of all where that element is among its competing phases."], "caution": "The crystal's structure or ground state is in some doubt; see the notes after the results.", "values": {"log_moment_slope_with_log_volume": 5.3, "hydrostatic_bulk_modulus_GPa": 139}, "structure": {"cell": {"a": 7.203, "c": 3.13}, "sites": [["Ti", "3f", 0.4001, 0, 0], ["Ti", "3g", 0.7497, 0, 0.5], ["Fe", "1a", 0, 0, 0], ["Ge", "2d", "1/3", "2/3", 0.5]], "relaxed_in": "r²SCAN", "starting_structure": "a guess, made by putting other elements into a known structure and scaling its cell"}, "ground_state": {"method": "r²SCAN", "program": "dft", "energy_above_hull_meV_per_atom": 47, "magnetic_order": "antiferromagnetic"}, "notes_on_the_results": {"notes": ["With 2% less and more volume (steps of 0.02 in ln V), and the shape and atoms relaxed, in the same magnetic order, the pressure changes by +2.89 and −2.66 GPa, which is a bulk modulus of 139 GPa. Each 1% of volume changes a by 0.29% and c by 0.41%.", "The integral of the spin density's size, which is 0.28 μB per atom, changes by −10.43% when squeezed and by +10.78% when stretched, so d ln m/d ln V is 5.30.", "The remaining notes are on the crystal's structure and ground state.", "DFT often gives a metal weak moments that the real one lacks, so this one's may not be real."]}, "run_times": {"this_property": ["r²SCAN relaxation in a fixed cell, 8 runs (18 atoms, 320 k-points, spin-polarised): from 2.0 min (2 steps) to 6.1 min (4 steps) on 16 vCPUs, summing to 32 min."]}}